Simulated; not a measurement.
{"material": "amorphous Ge₂₈Ag₉Te₆₃", "family": "selector and phase-change alloys", "design": {"base": "Te", "second": "Ge", "second_percent": 28, "third": "Ag", "third_percent": 9, "fourth": null, "fourth_percent": 0}, "nominal_atomic_percent": {"Ag": 9.0, "Ge": 28.0, "Te": 63.0}, "method": "One cell of this glass, which learned potentials quenched from the melt and DFT then relaxed. One cell's values scatter about the glass's. The melts were cooled under a load, which was chosen to bring six trial glasses near their measured densities. So fast a quench leaves more disorder than a real glass has, and the composition may really crystallise or unmix. VASP then calculated the cells in r²SCAN+rVV10 at one k-point, without spin. A cell counts as relaxed if no force is over 0.15 eV/Å. A learned potential proposes how the ions follow a strain or a field, and directions in which it slides are pinned. That can leave one cell's modulus a fifth too high. The moduli are Voigt's averages, an upper bound. Neighbours are counted within 0.4 Å of the sum of their covalent radii but not across four-membered rings, and their means are over the atoms. The mean bond length averages each kind of bond's median. The formation energy is from the elements' crystals and molecules, whose runs had their own cutoff and k-meshes, with no correction. The electrons' responses are plain r²SCAN's. The spectrum is of independent electrons on a finer mesh, with the empty bands raised by HSE06's shift. Tauc's line is fitted where α is 100,000 to 400,000 per cm. The index is at 1550 nm, from that spectrum alone. The index leaves out the defects' absorption, below the Tauc gap or under 0.25 eV in r²SCAN. A nearly gapless cell's index can be a fifth from the others'.", "check_against_measurements": {"summary": "Against measurements on chalcogenide films and glasses, this method's mean error, and its root-mean-square error in a change, were: density 3% low and 4% (32 cases, and 1 with no value); Young's modulus 14% low and 20% (32 cases); index 7% high and 11% (18 cases); dielectric constant κ 4% high and 24% (8 cases, and 2 with no value); Tauc gap 22% low and 29% (27 cases). Over amorphous materials of all sorts, they were 1% high and 2% for 50 bond lengths, and 1% high and 13% for 53 coordination numbers. Between like materials the Tauc gap did no better than predicting no change. There were too few cases to judge dielectric constant κ. No formation energy or thermal conductivity was compared.", "properties": {"density": {"bar": "met", "least_change_taken_as_resolved": "10%"}, "Young's modulus": {"bar": "missed, with an error in a change of 20%, against a bar of 13% and 44% for predicting no change", "least_change_taken_as_resolved": "22%"}, "refractive index": {"bar": "missed, with an error in a change of 11%, against a bar of 3.5% and 22% for predicting no change", "least_change_taken_as_resolved": "13%"}, "mean bond length": {"bar": "missed, with an error in a change of 2.7% among films, against a bar of 2% and 22% for predicting no change", "least_change_taken_as_resolved": "4%"}, "mean coordination number": {"bar": "missed, with an error in a change of 13% (15% among films), against a bar of 10% and 69% for predicting no change", "least_change_taken_as_resolved": "17%"}}, "failed": {"Tauc gap, between like materials": "an error in a change of 29%, against a bar of 9% and 24% for predicting no change"}}, "atoms_in_the_cell": {"Ag": 8, "Ge": 28, "Te": 62}, "density_g_per_cm3": 5.829, "youngs_modulus_gpa": 24.215, "mean_coordination": 3.224, "mean_bond_length_angstrom": 2.745, "formation_energy_ev_per_atom": 0.058, "refractive_index": 5.023, "bulk_modulus_gpa": 21.828, "shear_modulus_gpa": 9.207, "hse06_gap_between_levels_at_gamma_ev": 0.434, "failures": ["It gave no response to a field. Its gap in r²SCAN is under 0.25 eV, which is too narrow for a finite field."], "structure_from_the_learned_potential": {"cubic_cell_side_angstrom": 14.315, "positions_angstrom": {"Ag": [[13.558, 10.789, 11.158], [8.295, 11.389, 12.394], [10.73, 11.537, 7.539], [9.54, 5.899, 12.382], [9.821, 0.831, 1.663], [3.022, 2.258, 9.251], [14.137, 6.318, 13.441], [11.469, 9.708, 4.888]], "Ge": [[4.368, 13.89, 13.63], [0.097, 11.246, 6.985], [13.264, 13.287, 6.012], [6.99, 10.148, 10.556], [13.199, 7.258, 1.656], [6.437, 3.307, 3.846], [2.274, 2.661, 13.803], [8.577, 0.001, 9.094], [13.128, 5.587, 4.845], [11.535, 13.33, 12.703], [11.119, 9.311, 12.581], [2.135, 6.026, 9.539], [1.899, 14.083, 3.95], [10.027, 10.266, 1.53], [14.047, 14.233, 9.477], [4.658, 13.241, 3.409], [7.764, 1.656, 12.803], [6.804, 4.467, 1.407], [3.038, 7.306, 3.164], [12.249, 3.623, 1.951], [5.392, 7.747, 12.705], [3.324, 11.462, 2.131], [0.046, 0.133, 11.931], [4.165, 1.091, 2.197], [1.674, 2.515, 6.498], [3.125, 7.05, 13.506], [9.392, 12.392, 5.252], [5.194, 0.175, 5.697]], "Te": [[6.718, 12.868, 1.8], [1.239, 8.767, 13.85], [8.991, 3.183, 0.388], [11.851, 12.47, 3.995], [6.313, 9.904, 13.999], [6.865, 5.631, 13.228], [8.844, 8.344, 0.127], [10.757, 11.48, 10.897], [12.563, 9.511, 7.42], [10.542, 7.642, 10.399], [3.988, 9.442, 7.878], [10.483, 4.12, 10.318], [8.77, 10.14, 3.853], [2.164, 8.619, 9.807], [0.874, 11.737, 3.077], [2.353, 10.6, 5.795], [2.929, 0.194, 7.113], [6.425, 2.419, 6.628], [7.601, 8.083, 6.778], [10.471, 3.129, 3.832], [11.75, 14.049, 8.045], [12.592, 1.205, 0.962], [4.054, 4.719, 8.454], [8.474, 10.16, 8.346], [14.115, 1.181, 4.862], [8.294, 4.843, 8.823], [12.551, 9.828, 1.029], [2.671, 0.802, 11.757], [6.045, 1.067, 9.468], [0.16, 2.454, 8.886], [5.109, 2.294, 0.053], [3.785, 3.004, 3.903], [3.516, 6.212, 5.479], [0.52, 7.01, 6.217], [6.295, 5.774, 4.892], [6.334, 13.448, 11.77], [14.024, 12.396, 13.479], [9.717, 6.208, 6.759], [11.856, 3.783, 6.236], [11.689, 5.356, 14.305], [13.453, 2.406, 12.863], [11.352, 7.112, 3.724], [1.006, 11.944, 9.354], [14.039, 5.534, 8.633], [7.582, 6.871, 2.537], [9.706, 12.58, 0.234], [3.487, 11.234, 13.771], [4.801, 11.599, 10.093], [8.149, 0.002, 3.726], [2.044, 5.11, 12.043], [9.061, 1.47, 6.829], [4.694, 9.251, 2.708], [6.39, 3.361, 11.149], [5.659, 10.792, 5.237], [1.811, 0.492, 1.237], [13.179, 8.001, 11.331], [3.506, 5.539, 1.294], [0.199, 4.337, 3.016], [6.109, 7.685, 10.229], [6.57, 12.735, 7.053], [9.966, 1.422, 11.025], [0.702, 8.314, 3.483]]}}, "structure_relaxed_by_dft": {"cubic_cell_side_angstrom": 14.548, "positions_angstrom": {"Ag": [[13.357, 10.906, 11.393], [8.307, 11.423, 12.721], [10.884, 11.898, 7.737], [9.548, 5.904, 12.807], [10.421, 0.59, 2.369], [2.864, 2.315, 9.944], [14.16, 6.507, 12.886], [12.028, 10.043, 4.155]], "Ge": [[5.398, 13.833, 14.39], [14.485, 11.51, 6.959], [13.445, 13.708, 6.068], [6.966, 10.376, 10.686], [13.61, 7.304, 1.734], [6.272, 3.393, 3.808], [2.339, 2.209, 13.675], [8.565, 14.53, 8.817], [13.332, 5.524, 4.871], [11.547, 13.677, 12.997], [11.192, 9.642, 12.643], [2.187, 5.981, 9.899], [2.029, 14.41, 4.311], [10.403, 10.484, 1.633], [14.375, 14.386, 9.347], [4.684, 13.671, 3.364], [8.1, 1.556, 12.729], [7.103, 4.717, 1.65], [3.056, 7.513, 3.36], [12.475, 3.838, 1.604], [5.733, 7.775, 13.003], [3.397, 11.714, 2.382], [0.07, 0.041, 11.839], [3.836, 1.142, 2.189], [1.82, 2.653, 6.69], [3.345, 7.466, 13.834], [9.736, 12.625, 5.345], [5.33, 14.421, 5.779]], "Te": [[6.869, 13.035, 2.015], [1.61, 9.363, 14.135], [9.053, 3.044, 0.858], [12.022, 13.144, 3.911], [6.963, 9.697, 14.453], [6.901, 5.465, 13.588], [9.28, 8.212, 0.502], [10.613, 11.886, 11.101], [12.519, 9.866, 6.859], [10.27, 7.824, 10.83], [3.967, 9.624, 8.132], [10.477, 4.156, 10.725], [9.053, 10.443, 3.899], [2.372, 8.528, 10.254], [0.996, 12.038, 3.415], [2.361, 10.939, 6.018], [2.893, 0.097, 7.015], [6.236, 2.368, 6.557], [7.938, 8.201, 6.881], [10.585, 3.298, 3.371], [11.932, 14.424, 8.106], [12.494, 1.485, 0.452], [4.013, 4.558, 8.782], [8.619, 10.347, 8.518], [14.448, 1.36, 4.957], [8.503, 4.776, 8.909], [12.955, 10.024, 1.313], [2.728, 0.256, 11.764], [6.061, 1.102, 9.373], [0.194, 2.576, 8.95], [5.196, 1.935, 0.06], [3.633, 3.139, 3.866], [3.556, 6.342, 5.664], [0.447, 7.002, 6.331], [6.311, 5.757, 5.163], [6.76, 13.699, 12.14], [14.017, 12.639, 13.538], [9.929, 6.248, 6.958], [12.113, 3.735, 6.203], [11.975, 5.674, 14.323], [13.894, 2.459, 12.706], [11.665, 7.113, 3.645], [0.587, 11.855, 9.488], [14.333, 5.433, 8.941], [7.779, 7.002, 2.896], [9.939, 12.869, 0.459], [3.48, 11.78, 14.273], [4.607, 11.546, 10.047], [8.249, 0.089, 4.124], [2.124, 5.453, 12.523], [8.987, 1.681, 6.653], [4.754, 9.457, 2.835], [6.465, 3.168, 11.201], [5.673, 10.833, 5.418], [1.455, 0.759, 1.292], [13.122, 8.188, 10.952], [3.526, 5.851, 1.357], [0.159, 4.447, 2.878], [6.505, 7.755, 10.523], [6.796, 12.755, 7.201], [10.1, 1.319, 10.824], [0.694, 8.467, 3.79]]}}, "run_times": ["melt and quench on the learned potential PET-MAD-S 1.6 (with VASP's single points, to correct its pressure), 6 runs (98 to 102 atoms): 4,287 to 7,262 s each on 4 vCPUs (AMD EPYC).", "r²SCAN+rVV10 relaxation in VASP, 6 runs (98 to 102 atoms): 695 to 1,710 s each on 16 vCPUs (AMD EPYC, Intel Xeon).", "a step, with no result, 4 runs: 97 to 104 s each on 16 vCPUs (AMD EPYC).", "r²SCAN+rVV10 elastic constants in VASP, 6 runs (98 to 102 atoms): 717 to 1,674 s each on 16 vCPUs (AMD EPYC, Intel Xeon).", "HSE06 levels in VASP, 4 runs (98 to 102 atoms): 174 to 277 s each on 16 vCPUs (AMD EPYC, Intel Xeon).", "r²SCAN optical spectrum in VASP, 4 runs (98 to 102 atoms): 501 to 633 s each on 16 vCPUs (AMD EPYC, Intel Xeon)."]}